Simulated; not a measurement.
{"formula": "CaY2Co", "space_group": "C2/m", "property": "electric field gradients and quadrupole couplings", "method": {"name": "r²SCAN", "program": "dft", "known_error": "In our tests on 74 crystals, none a known magnet or with a U, 83 quadrupole couplings lay typically 10% from the measured ones, but small ones can be far off, and in four salts with nearly degenerate d orbitals Fe's Mössbauer splittings were mostly 1.6 to 3 times too large."}, "notes": ["The gradients are for atoms at rest. Vzz is the tensor's principal value of largest size. A coupling is the size of eQVzz/h, for the isotope's tabulated quadrupole moment Q (Stone, IAEA, INDC(NDS)-0833, 2021). A site's number counts its element's sites in the structure's order.", "The gradients are those of the magnetic state, whose order, uneven filling of the orbitals or slight distortion can give a site a gradient or an asymmetry that the structure's symmetry forbids. Where it makes a site's atoms differ, the largest is given. An NQR line leaves out the hyperfine field of that order, which would split it.", "The remaining notes are on the crystal's structure and ground state.", "r²SCAN puts the magnetic metals Cr, Fe and Co too low in energy beside many of their compounds, so one that has been made can seem unstable, most of all where that element is among its competing phases.", "r²SCAN can give a metal moments that are too large, or that the real one lacks, and can choose the wrong order."], "caution": "Some of these results are doubtful; see the notes after them.", "structure": {"cell": {"a": 13.849, "b": 3.628, "c": 9.269, "beta": 90.4}, "sites": [["Ca", "4i", 0.1294, 0, 0.4767], ["Y", "4i", 0.2615, 0, 0.844], ["Y", "4i", 0.476, 0, 0.1752], ["Co", "4i", 0.103, 0, 0.0321]], "relaxed_in": "r²SCAN", "starting_structure": "a calculated one from the Alexandria database"}, "values": {"sites": {"Ca": {"Vzz_1e21_V_per_m2": -1.48, "asymmetry": 0.52, "isotope": "43Ca", "quadrupole_coupling_size_MHz": 1.46, "highest_NQR_line_MHz": 0.305}, "Y1": {"Vzz_1e21_V_per_m2": -2.61, "asymmetry": 0.92}, "Y2": {"Vzz_1e21_V_per_m2": 1.72, "asymmetry": 0.78}, "Co": {"Vzz_1e21_V_per_m2": -3.72, "asymmetry": 0.77, "Vzz_axis": "towards a neighbouring Co", "isotope": "59Co", "quadrupole_coupling_size_MHz": 37.7, "highest_NQR_line_MHz": 7.58}}}, "ground_state": {"method": "r²SCAN", "program": "dft", "energy_above_hull_meV_per_atom": 45, "magnetic_order": "antiferromagnetic"}, "notes_on_the_results": {"notes": ["By Löwdin's projections, Co's d orbitals hold 7.88 electrons, and dxy + dx²−y² − (dxz + dyz)/2 − dz² is +0.02, with z along the axis of Vzz. These counts move charge from anions to cations, so they compare only between sites with like neighbours, and to about 0.03 electron. A positive imbalance makes Vzz more positive, but uneven p orbitals, which aren't counted, often outweigh it.", "At Ca, Y1 and Y2, a coarser mesh of k-points may change the gradient by up to a quarter, or by 0.04 × 10²¹ V/m² where it is small.", "Where the asymmetry is near 1, Vzz's sign and axis say little."]}, "run_times": {"this_property": ["r²SCAN single point with electric field gradients, 2 runs (16 atoms, spin-polarised): 2.9 min (198 k-points) and 5.3 min (390 k-points) on 16 vCPUs (AMD EPYC).", "r²SCAN single point (16 atoms, 320 k-points, spin-polarised): 6.0 min on 16 vCPUs (AMD EPYC).", "Together these used 3.8 vCPU-hours."]}}